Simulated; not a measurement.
{"formula": "SrScPt2In", "space_group": "I-4m2", "property": "electric field gradients and quadrupole couplings", "method": {"name": "r²SCAN", "program": "dft", "known_error": "These runs use's own PAW data, which differ from the ground state's."}, "notes": ["The gradients are for atoms at rest. Vzz is the tensor's principal value of largest size. A coupling is the size of eQVzz/h, for the isotope's tabulated quadrupole moment Q (Stone, IAEA, INDC(NDS)-0833, 2021).", "Spin–orbit coupling is left out, which can move the gradients at and beside Pt and In. In our tests it moved some heavy elements' by next to nothing, and Bi's in Bi₂Se₃ by over half.", "We haven't compared a gradient at Pt with measurement, so the known error doesn't cover it."], "caution": "Some of these results are doubtful; see the notes after them.", "values": {"sites": {"Sr": {"Vzz_1e21_V_per_m2": 7.42, "asymmetry": 0.0, "isotope": "87Sr", "quadrupole_coupling_size_MHz": 54.7, "highest_NQR_line_MHz": 9.12}, "Sc": {"Vzz_1e21_V_per_m2": 2.15, "asymmetry": 0.0, "isotope": "45Sc", "quadrupole_coupling_size_MHz": 11.5, "highest_NQR_line_MHz": 2.46}, "Pt": {"Vzz_1e21_V_per_m2": 27.4, "asymmetry": 1.0}, "In": {"Vzz_1e21_V_per_m2": 4.63, "asymmetry": 0.0, "isotope": "115In", "quadrupole_coupling_size_MHz": 86.5, "highest_NQR_line_MHz": 14.4}}}, "structure": {"cell": {"a": 4.358, "c": 12.034}, "sites": [["Sr", "2a", 0, 0, 0], ["Sc", "2c", 0, 0.5, 0.25], ["Pt", "4e", 0, 0, 0.39], ["In", "2d", 0, 0.5, 0.75]], "relaxed_in": "r²SCAN", "starting_structure": "a calculated one from the Alexandria database"}, "ground_state": {"method": "r²SCAN", "program": "dft", "energy_above_hull_meV_per_atom": 59, "magnetic_order": "none"}, "notes_on_the_results": {"notes": ["By Löwdin's projections in the DFT code, Pt's d orbitals hold 9.06 electrons, and dxy + dx²−y² − (dxz + dyz)/2 − dz² is −0.03, with z along the axis of Vzz. These counts move charge from anions to cations, so they compare only between sites with like neighbours, and to about 0.03 electron. A positive imbalance makes Vzz more positive, but uneven p orbitals, which aren't counted, often outweigh it.", "The gradient at Pt is what is left of large parts that cancel.", "At Sr, Sc and In, a coarser mesh of k-points may change the gradient by up to a quarter, or by 0.04 × 10²¹ V/m² where it is small.", "Where the asymmetry is near 1, Vzz's sign and axis say little."]}, "run_times": {"this_property": ["r²SCAN single point with electric field gradients (5 atoms, 4,000 k-points): 57 s on 4 vCPUs (Intel Xeon).", "r²SCAN single point with electric field gradients on a coarser k-mesh as a check (5 atoms, 1,728 k-points): 18 s on 4 vCPUs (Intel Xeon).", "r²SCAN single point (5 atoms, 800 k-points): 27 s on 4 vCPUs (Intel Xeon).", "Together these used 6.8 vCPU-minutes."]}}